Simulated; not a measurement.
{"formula": "Ca2YGaTe5", "space_group": "Cmc2_1", "property": "electric field gradients and quadrupole couplings", "method": {"name": "r²SCAN+rVV10", "program": "dft", "known_error": "In our tests on 74 crystals, 83 quadrupole couplings of various elements lay typically 10% from the measured ones, and within 25% four times in five, though small ones can be far off."}, "notes": ["The gradients are for atoms at rest. Vzz is the tensor's principal value of largest size. A coupling is the size of eQVzz/h, for the isotope's tabulated quadrupole moment Q (Stone, IAEA, INDC(NDS)-0833, 2021). A site's number counts its element's sites in the structure's order.", "Spin–orbit coupling is left out, which can move the gradients at and beside Te. In our tests it moved some heavy elements' by next to nothing, and Bi's in Bi₂Se₃ by over half.", "The remaining notes are on the crystal's structure and ground state.", "Without spin–orbit coupling, a narrow gap in r²SCAN+rVV10 of a compound of Sb, Te, Hg or Tl can be too wide as well as too narrow.", "With spin–orbit coupling a gap in r²SCAN+rVV10 is usually too narrow, so it needn't be nearer the real one than the gap without."], "caution": "Some of these results are doubtful; see the notes after them.", "values": {"sites": {"Ca1": {"Vzz_1e21_V_per_m2": 0.75, "asymmetry": 0.01, "isotope": "43Ca", "quadrupole_coupling_size_MHz": 0.741, "highest_NQR_line_MHz": 0.159}, "Ca2": {"Vzz_1e21_V_per_m2": -1.36, "asymmetry": 0.84, "isotope": "43Ca", "quadrupole_coupling_size_MHz": 1.34, "highest_NQR_line_MHz": 0.265}, "Y": {"Vzz_1e21_V_per_m2": -1.09, "asymmetry": 0.43}, "Ga": {"Vzz_1e21_V_per_m2": -3.78, "asymmetry": 0.56, "Vzz_axis": "towards a neighbouring Te", "isotope": "69Ga", "quadrupole_coupling_size_MHz": 15.6, "highest_NQR_line_MHz": 8.21}, "Te1": {"Vzz_1e21_V_per_m2": -33.3, "asymmetry": 0.79}, "Te2": {"Vzz_1e21_V_per_m2": -3.39, "asymmetry": 0.94}, "Te3": {"Vzz_1e21_V_per_m2": 24.9, "asymmetry": 0.09}, "Te4": {"Vzz_1e21_V_per_m2": 7.11, "asymmetry": 0.15}, "Te5": {"Vzz_1e21_V_per_m2": 35.4, "asymmetry": 0.12}}}, "structure": {"cell": {"a": 4.25, "b": 19.561, "c": 13.412}, "sites": [["Ca", "4a", 0, 0.1188, 0], ["Ca", "4a", 0, 0.1238, 0.3533], ["Y", "4a", 0, 0.2031, 0.6539], ["Ga", "4a", 0, 0.4416, 0.2454], ["Te", "4a", 0, 0.0417, 0.6297], ["Te", "4a", 0, 0.2933, 0.9949], ["Te", "4a", 0, 0.3151, 0.32], ["Te", "4a", 0, 0.3569, 0.6736], ["Te", "4a", 0, 0.4964, 0.9129]], "relaxed_in": "r²SCAN+rVV10", "starting_structure": "a calculated one from the Alexandria database"}, "ground_state": {"method": "r²SCAN+rVV10", "program": "dft", "energy_above_hull_meV_per_atom": 52, "magnetic_order": "none"}, "notes_on_the_results": {"notes": ["By Löwdin's projections, Ga's p orbital along the axis of Vzz holds 0.68 electrons, and the two across it 0.65 each on average. These counts move charge from anions to cations, so they compare only between sites with like neighbours, and to about 0.03 electron. In our tests an imbalance of under 0.2 electron followed the gradient poorly.", "Where the asymmetry is near 1, Vzz's sign and axis say little."]}, "run_times": {"this_property": ["r²SCAN+rVV10 single point with electric field gradients (18 atoms, 80 k-points): 24 s on 16 vCPUs (AMD EPYC).", "r²SCAN+rVV10 single point (18 atoms, 80 k-points): 36 s on 16 vCPUs (AMD EPYC).", "Together these used 16 vCPU-minutes."]}}